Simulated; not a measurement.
{"formula": "Mg3Ru", "space_group": "Pmmn", "property": "Mössbauer parameters", "of": {"nucleus": "99Ru"}, "method": {"name": "r²SCAN", "program": "dft", "known_error": "In our tests its isomer shifts missed 11 measured ones by 0.06 mm/s on average, of a range of 1.9."}, "notes": ["The parameters are for atoms at rest. Velocities are for the γ ray of 89.4 keV. The coupling is eQVzz, for the excited level's tabulated quadrupole moment Q of +231 mb (Stone, IAEA, INDC(NDS)-0833, 2021).", "The isomer shift is against Ru metal, from the density at the nucleus by a straight line that is fitted to the measured shifts of 11 sites. Four of those are complex ions, which we calculated in salts of our own choice. We haven't compared this nucleus's calculated couplings with measured ones."], "structure": {"origin_choice": 2, "cell": {"a": 4.645, "b": 5.686, "c": 5.208}, "sites": [["Mg", "2a", 0.25, 0.25, 0.1313], ["Mg", "4e", 0.25, 0.5008, 0.6614], ["Ru", "2b", 0.25, 0.75, 0.1591]], "relaxed_in": "r²SCAN", "starting_structure": "a calculated one from the Open Quantum Materials Database"}, "values": {"sites": {"Ru": {"isomer_shift_mm_per_s": -0.44, "quadrupole_coupling_mm_per_s": -0.34, "Vzz_1e21_V_per_m2": -4.33, "asymmetry": 0.32, "Vzz_axis": "along c"}}}, "ground_state": {"method": "r²SCAN", "program": "dft", "energy_above_hull_meV_per_atom": 86, "magnetic_order": "none"}, "notes_on_the_results": {"notes": ["By Löwdin's projections, Ru's d orbitals hold 8.25 electrons, and dxy + dx²−y² − (dxz + dyz)/2 − dz² is −0.04, with z along the axis of Vzz. These counts move charge from anions to cations, so they compare only between sites with like neighbours, and to about 0.03 electron. A positive imbalance makes Vzz more positive, but uneven p orbitals, which aren't counted, often outweigh it."]}, "run_times": {"this_property": ["r²SCAN single point with electric field gradients, 2 runs (8 atoms): 9 s (1,386 k-points) and 16 s (2,860 k-points) on 16 vCPUs (AMD EPYC).", "r²SCAN single point (8 atoms, 672 k-points): 24 s on 4 vCPUs (AMD EPYC).", "Together these used 8.3 vCPU-minutes."]}}